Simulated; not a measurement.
{"formula": "Cs5RbH6", "space_group": "C2/m", "property": "refractive index and optical absorption", "method": {"name": "r²SCAN+rVV10 by independent particles, moved to HSE06's gap, without excitons, local fields, phonons or spin–orbit coupling", "program": "dft", "known_error": "In our tests on 54 crystals with direct gaps over 1.2 eV, it missed the refractive index measured below the gap by 3% on average, while Abbe numbers were about a quarter too high, and absorption near the edge was often only half the measured."}, "notes": ["The onsets share the error of HSE06's gap. In our tests on 150 semiconductors to which it gave 1 to 4 eV, HSE06 missed the measured gap by 0.3 eV on average, and was up to about 1 eV too narrow in ionic ones.", "The remaining notes are on the crystal's structure and ground state.", "The gap in r²SCAN+rVV10 is typically 20 to 30% too narrow, by our tests."], "structure": {"cell": {"a": 7.638, "b": 13.224, "c": 7.632, "beta": 109.51}, "sites": [["Cs", "2a", 0, 0, 0], ["Cs", "4g", 0, 0.3316, 0], ["Cs", "4h", 0, 0.1666, 0.5], ["Rb", "2d", 0, 0.5, 0.5], ["H", "4i", 0.2601, 0, 0.745], ["H", "8j", 0.2421, 0.3392, 0.7439]], "relaxed_in": "r²SCAN+rVV10", "starting_structure": "a calculated one from the Alexandria database"}, "values": {"refractive_index_at_long_wavelengths": 1.69, "electronic_permittivity": 2.86, "refractive_index_at_589_nm": 1.75, "birefringence_at_long_wavelengths": 0.0, "birefringence_at_589_nm": 0.0, "abbe_number": 14, "onset_of_direct_absorption_at_1_per_μm_eV": 3.29, "onset_above_band_gap_eV": 0.02, "onset_of_direct_absorption_at_10_per_μm_eV": 3.98, "direct_absorption_at_589_nm_per_μm": 0, "efficiency_of_an_ideal_solar_cell_0.5_μm_thick_by_direct_absorption_percent": 2.3}, "ground_state": {"method": "r²SCAN+rVV10", "program": "dft", "energy_above_hull_meV_per_atom": 8, "magnetic_order": "none"}, "notes_on_the_results": {"notes": ["Every transition is moved up by 0.67 eV, which makes the least direct gap 3.28 eV, as in HSE06. That is also its band gap.", "The transition across r²SCAN+rVV10's least direct gap, at Γ, is allowed: its Kane energy 2|p|²/m is 1.27 eV, as a mean over polarisations.", "The polarisations' onsets lie close together: their spread, from where one reaches 1 per μm to where all do, is 0.01 eV.", "Up to 10 eV, the mean ε₂, smoothed by 0.1 eV, has peaks of 1.8 at 4.8 eV, 3.3 at 6.2 eV, 3.3 at 7.4 eV and 1.5 at 8.5 eV."]}, "run_times": {"this_property": ["HSE06 single point with band energies (12 atoms, 3×3×3 k-mesh, bands at 2 k-points): 11 s on 16 vCPUs (Intel Xeon).", "r²SCAN+rVV10 single point with independent-particle optics (12 atoms, 60 k-points, 94 bands, k·p interpolation between the k-points): 29 s on 4 vCPUs (AMD EPYC).", "r²SCAN+rVV10 single point with independent-particle optics (12 atoms, 60 k-points, 1 k-point for the optics, 27 empty bands): 16 s on 4 vCPUs (AMD EPYC).", "Together these used 5.9 vCPU-minutes."]}}